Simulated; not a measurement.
{"title": "an adsorbed CoCl₂ taking Cl from the terrace, and leaving as CoCl₃, on Co(0001) with 6 Cl on the cell's terrace", "sort": "a metal adatom's uptake of a ligand, and its desorption", "process": "chemical etching, by neutral molecules or atoms in a vacuum, with no ions, light or solvent", "equation": "*CoCl₂ + *Cl → CoCl₃(g)", "notation": "A star marks an atom or group that is bound to the metal, and (g) one molecule in the gas. The adatom is written with every ligand that touches it, whether or not that also touches the terrace.", "surface": "Co(0001), with one Co adatom as *CoCl₂, and 6 further Cl on the terrace in each cell (7.1 per nm²). A learned potential relaxed 240 arrangements, and DFT 3 of the lowest that have just those ligands on the adatom, a further Cl near it and a whole terrace. The lowest that kept those ligands and the terrace in DFT is used, and another form may be lower.", "series": [{"series": "A metal's adatom takes a ligand from the terrace and desorbs (the element that it takes: Cl; the atoms of that element that it already has: 2; its other ligands, which are O atoms: 0; the atoms of that element on the cell's terrace: 6)", "what_changes": "the metal and its face", "here": "Co on Co(0001)"}, {"series": "A metal's adatom takes a ligand from the terrace and desorbs (the metal and its face: Co on Co(0001); the element that it takes: Cl; its other ligands, which are O atoms: 0; the atoms of that element on the cell's terrace: 6)", "what_changes": "the atoms of that element that it already has", "here": 2}, {"series": "A metal's adatom takes a ligand from the terrace and desorbs (the metal and its face: Co on Co(0001); the element that it takes: Cl; the atoms of that element that it already has: 2; its other ligands, which are O atoms: 0)", "what_changes": "the atoms of that element on the cell's terrace", "here": 6}], "method": {"slab": "The slab was cut from the bulk crystal, with 4 atomic layers. The lowest 2 are held at the bulk's places. For this record DFT relaxed all but the 32 held atoms of the slab's 73 (Co₆₅Cl₈), in a periodic cell of 9.85 by 9.85 Å at 120° (0.84 nm²) that is 22.5 Å high.", "dft": "Plane-wave PAW DFT, with a cutoff of 510 eV (around which the plane waves fade out), a 3×3 mesh of k-points shifted from Γ by 0.5 and 0.5 of a step, Gaussian smearing of 0.2 eV and a dipole correction. Each gas is one molecule in a box, at the same cutoff. Structures were converged on r²SCAN+rVV10's own forces, to 0.03 eV/Å unless a doubt says otherwise, by our optimiser, in which a learned potential only chooses the next point. Each energy is then a single point with a search for lower electronic states, magnetic ones included. That search keeps the metal's magnetic order.", "search": "Paths were searched with the potential PET-OMat (PET-OMat-S 1.0, learned from PBE with spin), with D3(BJ) added. From 6 choices of reacting atoms it relaxed 384 poses with the bonds half made, tried to climb from 11 of them to saddles, and drove the bonds from 40 other starts, and found 42 paths, repeats included. The choices were of these sorts: with Cl pulled along the terrace; with Cl pulled off the terrace. 7 of the lowest paths were then tried in DFT. The record gives the lowest, preferring those without side reactions. Each saddle has a negative curvature in DFT, and was followed down on both sides. A lower path, or another reaction altogether, may exist. Beside those counts, a second search from 50 new starts, with another learned potential, offered DFT one further path. The path that is given came from it.", "zero_point_terms": "They are harmonic, from the vibrations of 9 atoms at and around the reacting bonds, with all the others held.", "warnings": "The optimiser's points go through the program's interface for dynamics, which can warn of a trajectory's energy whenever the search jumps to an unrelated structure. A real change of electronic state at a given structure shows against its single point, and is then listed as a doubt."}, "known_errors": ["This sort of step hasn't been checked against measurements. In a related check of 14 measured bonds of H, O, Cl and I atoms to metals, r²SCAN+rVV10 overbound by a mean 12% (28% in the four with a halogen), where RPBE erred by 5%.", "In 25 such steps whose site and path were searched again, from other seeds and harder, the barrier moved by a mean 0.09 eV (16%). It fell by 0.1 to 0.2 eV in four, and rose by 0.1 to 0.5 eV in six. ", "Energies are electronic ones, extrapolated to no smearing, with no zero-point, thermal or entropy terms and no spin–orbit coupling. They hold for this slab and coverage, and the slab's size wasn't varied for this case.", "The adatom stands for one that a step edge, an ion or earlier etching has supplied, and the cost of making it isn't included. Real metals often etch through a thicker reacted layer, or as dimers and trimers, which weren't calculated."], "doubts": ["The leaving molecule has an open shell, for which semilocal DFT without spin–orbit coupling is less sure. That bears only on the energies to the gas."], "reacting_bonds": {"mechanism_searched": "The adatom binds one more Cl, which may also stay bound to the terrace. The path ends at the adsorbed CoCl₃, if that has a minimum, and the desorption is then given only as an energy.", "bonds_to_form": ["Co65–Cl70"], "bonds_free_to_break_or_stay": ["Co63–Cl70", "Co52–Cl70", "Co51–Cl70"]}, "outcome": "One saddle was found on the path. The step's largest rise is from the path's end to the products apart. At the path's end the new ligand is on 3 terrace atoms.", "values": [{"quantity": "barrier", "definition": "The energy of the saddle less that of the path's start.", "eV": {"r²SCAN+rVV10": 0.05, "rev-vdW-DF2": 0.22, "RPBE": 0.16}, "agreement": "The slab's 2 methods with dispersion span 0.17 eV.", "zero_point_term_to_add_eV": {"r²SCAN+rVV10": -0.01}}, {"quantity": "reverse barrier", "definition": "The energy of the saddle less that of the path's end.", "eV": {"r²SCAN+rVV10": 0.18, "rev-vdW-DF2": 0.22, "RPBE": 0.19}, "agreement": "The slab's 2 methods with dispersion span 0.04 eV, or 22% of r²SCAN+rVV10's value.", "zero_point_term_to_add_eV": {"r²SCAN+rVV10": 0.0}}, {"quantity": "largest rise", "definition": "Each method's own largest rise from one state to a later one, between the reactants and the products, among the states that it calculated. In r²SCAN+rVV10 it's from the path's end to the products apart.", "eV": {"r²SCAN+rVV10": 2.48, "rev-vdW-DF2": 1.64, "RPBE": 0.16}, "agreement": "The slab's 2 methods with dispersion span 0.84 eV, or 34% of r²SCAN+rVV10's value.", "zero_point_term_to_add_eV": {"r²SCAN+rVV10": -0.02}}, {"quantity": "reaction energy", "definition": "The energy of the products apart less that of the surface before the step. It's negative where the step releases energy. The surface after is the lowest of 3 relaxed forms.", "eV": {"r²SCAN+rVV10": 2.32, "rev-vdW-DF2": 1.64, "RPBE": -0.27}, "agreement": "The slab's 2 methods with dispersion agree on the sign, and span 0.68 eV, or 29% of r²SCAN+rVV10's value. RPBE, without dispersion, has the opposite sign to r²SCAN+rVV10.", "zero_point_term_to_add_eV": {"r²SCAN+rVV10": -0.03}}, {"quantity": "reaction energy before anything leaves", "definition": "The energy of the path's end less that of the surface before the step. The path's end may not be the adsorbed product's lowest form.", "eV": {"r²SCAN+rVV10": -0.17, "rev-vdW-DF2": 0.0, "RPBE": -0.03}, "zero_point_term_to_add_eV": {"r²SCAN+rVV10": -0.01}}, {"quantity": "desorption energy of what leaves", "definition": "The energy of the products apart less that of the path's end. It includes the surface's relaxation afterwards, and no barrier to it was searched for. The path's end may not be the adsorbed product's lowest form.", "eV": {"r²SCAN+rVV10": 2.48, "rev-vdW-DF2": 1.64, "RPBE": -0.24}, "agreement": "The slab's 2 methods with dispersion agree on the sign, and span 0.84 eV, or 34% of r²SCAN+rVV10's value. RPBE, without dispersion, has the opposite sign to r²SCAN+rVV10.", "zero_point_term_to_add_eV": {"r²SCAN+rVV10": -0.02}}, {"quantity": "reaction energy to the lowest adsorbed product found", "definition": "The energy of the lowest adsorbed product of a separate search, to which no path was calculated, less that of the surface before the step. In it the adatom is on 2 terrace atoms, and has Cl at 2.12 Å (clear of the terrace), Cl at 2.31 Å (on 2 terrace atoms) and Cl at 2.47 Å (on 3 terrace atoms).", "eV": {"r²SCAN+rVV10": -0.49, "rev-vdW-DF2": -0.67, "RPBE": -0.67}}, {"quantity": "desorption energy from the lowest adsorbed product found", "definition": "The energy of the products apart less that of this adsorbed product. No barrier to it was searched for.", "eV": {"r²SCAN+rVV10": 2.81, "rev-vdW-DF2": 2.31, "RPBE": 0.4}, "agreement": "The slab's 2 methods with dispersion agree on the sign, and span 0.50 eV, or 18% of r²SCAN+rVV10's value. RPBE, without dispersion, has the same sign as r²SCAN+rVV10."}], "rate_constants": {"about": "log₁₀ of rates in s⁻¹ over one saddle at one site, by harmonic transition-state theory. Each takes its method's energies, and r²SCAN+rVV10's quantum vibrations of the atoms that the zero-point terms cover, with those under 50 cm⁻¹ raised to that. The spread is that of the methods with dispersion. It isn't the whole error, since tunnelling, other paths, anharmonic motion and the other atoms' entropy are left out. None is given where a barrier is too low for the theory, or from a molecule that the method binds by under 3kT. They haven't been checked against measurements, and aren't rates of growth or etching.", "tables": [{"of": "From the path's start over the saddle. The products lie above this saddle, so the whole step can be far slower. In RPBE another of the path's rises is larger, so there the step can be slower than this.", "rates": [{"celsius": 25, "log10_per_second": {"r²SCAN+rVV10": 11.7, "rev-vdW-DF2": 9.3, "RPBE": 10.6}, "spread_in_decades": 2.4}, {"celsius": 250, "log10_per_second": {"r²SCAN+rVV10": 12.0, "rev-vdW-DF2": 10.7, "RPBE": 11.4}, "spread_in_decades": 1.3}, {"celsius": 600, "log10_per_second": {"r²SCAN+rVV10": 12.2, "rev-vdW-DF2": 11.4, "RPBE": 11.8}, "spread_in_decades": 0.8}]}, {"of": "Backwards from the path's end over the saddle.", "rates": [{"celsius": 25, "log10_per_second": {"r²SCAN+rVV10": 9.2, "rev-vdW-DF2": 8.6, "RPBE": null}, "spread_in_decades": 0.6}, {"celsius": 250, "log10_per_second": {"r²SCAN+rVV10": 10.5, "rev-vdW-DF2": 10.2, "RPBE": null}, "spread_in_decades": 0.3}, {"celsius": 600, "log10_per_second": {"r²SCAN+rVV10": 11.2, "rev-vdW-DF2": 11.0, "RPBE": null}, "spread_in_decades": 0.2}]}]}, "notes": ["In the surface after the step the other adsorbed Cl atoms are in the lowest arrangement that was relaxed for this record, so the energies to the gas include their rearranging."], "states": {"about": "All of these are r²SCAN+rVV10's, unless a key names another method. An atom's number is its place in the cell, and a bonded neighbour is any atom within about 1.3 times the sum of the covalent radii, which at a saddle can be a mere contact. Energies count from the surface before the step, with any arriving gas far away. An imaginary wavenumber is from DFT's curvature along a direction that the optimiser's model gave, so its size is a lower limit. Atoms' moments are Hirshfeld's. Where a molecule has no bound empty level, its LUMO is a state of its box. A d band's centre is taken from 10 eV below the Fermi level to 5 eV above. The dipole is the whole cell's, and is positive where its positive end is on top.", "in_order": [{"state": "the surface before the step", "is": "a minimum", "energy_eV": 0.0, "lengths_Å": {"Co65–Cl70": 3.97, "Co63–Cl70": 2.24, "Co52–Cl70": 2.42, "Co51–Cl70": 2.39}, "bonded_neighbours_Å": {"Co51": "Cl69 2.39, Cl70 2.39, 9 Co at 2.46 to 2.60", "Co52": "Cl68 2.35, Cl70 2.42, 9 Co at 2.45 to 2.60", "Co63": "Cl70 2.24, 9 Co at 2.33 to 2.53", "Co65": "Cl66 2.12, Cl67 2.24, Co58 2.34, Co54 2.36, Co59 2.56", "Cl70": "Co63 2.24, Co51 2.39, Co52 2.42"}, "bader_charges_e": {"Co51": 0.37, "Co52": 0.37, "Co63": 0.18, "Co65": 0.71, "Cl70": -0.52}, "moments_muB": {"cell": 120.7, "Co51": 1.98, "Co52": 1.98, "Co63": 1.84, "Co65": 2.32, "Cl70": 0.14}, "work_function_eV": 5.91, "d_band_centres_from_the_fermi_level_eV": {"Co51": -1.99, "Co52": -2.02, "Co63": -2.03, "Co65": -2.22}, "cell's_moment_by_method_muB": {"r²SCAN+rVV10": 120.7, "rev-vdW-DF2": 110.5, "RPBE": 111.6}, "dipole_e_Å": -0.35}, {"state": "the path's start", "is": "a minimum", "energy_eV": -0.03, "lengths_Å": {"Co65–Cl70": 3.73, "Co63–Cl70": 2.23, "Co52–Cl70": 2.42, "Co51–Cl70": 2.41}, "bonded_neighbours_Å": {"Co51": "Cl69 2.37, Cl70 2.41, 9 Co at 2.46 to 2.59", "Co52": "Cl68 2.35, Cl70 2.42, 9 Co at 2.45 to 2.61", "Co63": "Cl70 2.23, 9 Co at 2.34 to 2.54", "Co65": "Cl66 2.13, Cl67 2.24, Co58 2.26, Co54 2.48, Co59 2.59", "Cl70": "Co63 2.23, Co51 2.41, Co52 2.42"}, "bader_charges_e": {"Co51": 0.36, "Co52": 0.37, "Co63": 0.18, "Co65": 0.72, "Cl70": -0.52}, "moments_muB": {"cell": 120.73, "Co51": 1.98, "Co52": 1.98, "Co63": 1.84, "Co65": 2.31, "Cl70": 0.14}, "work_function_eV": 5.85, "dipole_e_Å": -0.32}, {"state": "the saddle", "is": "a saddle", "energy_eV": 0.02, "lengths_Å": {"Co65–Cl70": 3.13, "Co63–Cl70": 2.25, "Co52–Cl70": 2.41, "Co51–Cl70": 2.42}, "angles_deg": {"Co63–Cl70–Co65": 62, "Co52–Cl70–Co65": 124, "Co51–Cl70–Co65": 109}, "imaginary_wavenumber_per_cm": 51, "bonded_neighbours_Å": {"Co51": "Cl69 2.38, Cl70 2.42, 9 Co at 2.47 to 2.59", "Co52": "Cl68 2.39, Cl70 2.41, 9 Co at 2.45 to 2.63", "Co63": "Cl70 2.25, 9 Co at 2.37 to 2.56", "Co65": "Cl66 2.12, Cl67 2.22, Co58 2.24, Co59 2.68", "Cl70": "Co63 2.25, Co52 2.41, Co51 2.42"}, "bader_charges_e": {"Co51": 0.35, "Co52": 0.37, "Co63": 0.16, "Co65": 0.81, "Cl70": -0.53}, "moments_muB": {"cell": 120.76, "Co51": 1.98, "Co52": 1.98, "Co63": 1.83, "Co65": 2.31, "Cl70": 0.14}, "work_function_eV": 5.88, "dipole_e_Å": -0.33, "other_bonds_since_the_reactants": "Co54–Co65 parted"}, {"state": "the path's end", "is": "a minimum", "energy_eV": -0.17, "lengths_Å": {"Co65–Cl70": 2.42, "Co63–Cl70": 2.32, "Co52–Cl70": 2.5, "Co51–Cl70": 2.51}, "bonded_neighbours_Å": {"Co51": "Cl69 2.38, Cl70 2.51, 9 Co at 2.47 to 2.56", "Co52": "Cl68 2.40, Cl70 2.50, 9 Co at 2.44 to 2.61", "Co63": "Cl70 2.32, 10 Co at 2.35 to 2.52", "Co65": "Cl66 2.12, Cl67 2.26, Cl70 2.42, Co58 2.31, Co63 2.52, Co59 2.77", "Cl70": "Co63 2.32, Co65 2.42, Co52 2.50, Co51 2.51"}, "bader_charges_e": {"Co51": 0.32, "Co52": 0.35, "Co63": 0.09, "Co65": 0.83, "Cl70": -0.55}, "moments_muB": {"cell": 120.69, "Co51": 1.97, "Co52": 1.98, "Co63": 1.8, "Co65": 2.31, "Cl70": 0.14}, "work_function_eV": 5.81, "dipole_e_Å": -0.3, "other_bonds_since_the_reactants": "Co63–Co65 formed, and Co54–Co65 parted"}, {"state": "the surface after the step", "is": "a minimum", "bonded_neighbours_Å": {"Co51": "Cl71 2.34, 9 Co at 2.39 to 2.53", "Co52": "9 Co at 2.34 to 2.50", "Co63": "Cl68 2.34, 9 Co at 2.41 to 2.54"}, "bader_charges_e": {"Co51": 0.15, "Co52": 0.03, "Co63": 0.14}, "moments_muB": {"cell": 116.25, "Co51": 1.8, "Co52": 1.87, "Co63": 1.82}, "work_function_eV": 5.15, "cell's_moment_by_method_muB": {"r²SCAN+rVV10": 116.3, "rev-vdW-DF2": 106.9, "RPBE": 108.0}, "dipole_e_Å": 0.01}, {"state": "the leaving gas", "is": "a molecule of CoCl₃", "lengths_Å": {"Co65–Cl70": 2.08}, "bonded_neighbours_Å": {"Co65": "Cl66 2.08, Cl67 2.08, Cl70 2.08", "Cl70": "Co65 2.08"}, "bader_charges_e": {"Co65": 1.3, "Cl70": -0.43}, "moments_muB": {"molecule": 4.0, "Co65": 2.8, "Cl66": 0.4, "Cl67": 0.4, "Cl70": 0.4}, "homo_lumo_gap_eV": {"r²SCAN+rVV10": 2.01}}]}, "structures": {"about": "Positions in Å of the reacting groups and the atoms that hold them, with the vacuum along +z. The minima and saddles are r²SCAN+rVV10's. The slab is periodic in its plane, so two bonded atoms may be printed a cell apart.", "the path's start": "Co51 8.60 4.92 12.28; Co52 7.31 7.14 12.31; Co54 2.44 2.86 11.94; Co58 4.98 2.84 11.83; Co59 3.68 4.99 12.10; Co63 6.11 4.94 11.95; Co65 4.01 3.12 13.85; Cl66 4.93 2.25 15.57; Cl67 3.56 5.25 14.37; Cl70 6.95 5.42 13.96", "the saddle": "Co51 8.60 4.94 12.27; Co52 7.31 7.16 12.34; Co54 2.47 2.86 11.93; Co58 4.95 2.82 11.78; Co59 3.68 4.98 12.09; Co63 6.09 4.93 12.01; Co65 4.69 3.33 13.94; Cl66 5.49 2.31 15.62; Cl67 3.56 5.19 14.38; Cl70 6.99 5.45 14.00", "the path's end": "Co51 8.61 4.95 12.23; Co52 7.32 7.15 12.30; Co54 2.46 2.85 11.89; Co58 4.92 2.82 11.88; Co59 3.70 4.96 12.10; Co63 6.13 4.97 11.98; Co65 5.29 3.70 13.98; Cl66 5.59 2.37 15.60; Cl67 3.55 5.09 14.36; Cl70 6.98 5.43 14.09"}, "run_times": ["search for an adatom's site with the learned potential PET-OMat and D3(BJ), 2 runs (73 atoms): 264 to 329 s each on 16 vCPUs (AMD EPYC, Intel Xeon).", "r²SCAN+rVV10 relaxation, with the learned potential PET-OMat choosing the steps, 10 runs (69 to 73 atoms): 311 to 1,558 s each on 16 vCPUs (AMD EPYC, Intel Xeon).", "r²SCAN+rVV10 single point, with a search for lower electronic states, 13 runs (69 to 73 atoms): 231 to 899 s each on 16 vCPUs (AMD EPYC, Intel Xeon).", "r²SCAN+rVV10 relaxations of a molecule in the DFT code, from several shapes and spins (4 atoms): 3,241 s on 8 vCPUs (AMD EPYC).", "starts for a second search with the learned potential PET-OMat and D3(BJ), 2 runs (73 atoms): 118 to 182 s each on 8 vCPUs (AMD EPYC).", "searches for saddles and their ends with a learned potential, and not DFT, 2 runs (73 atoms): 23 to 47 s each on one shared H100.", "single points on a second search's paths with the learned potential PET-OMat and D3(BJ), 2 runs (73 atoms): 31 to 54 s each on 4 vCPUs (AMD EPYC, Intel Xeon).", "search for the step's paths with the learned potential PET-OMat and D3(BJ), 2 runs (73 atoms): 305 to 431 s each on 16 vCPUs (AMD EPYC).", "r²SCAN+rVV10 search for saddles and their ends in the DFT code, with the learned potential PET-OMat choosing the steps (73 atoms): 18,800 s on 16 vCPUs (AMD EPYC).", "relaxations with the learned potential PET-OMat and D3(BJ) (69 atoms): 273 s on 8 vCPUs (AMD EPYC).", "r²SCAN+rVV10 relaxation of a molecule in the DFT code, with the learned potential PET-MAD choosing the steps, 2 runs (4 atoms): 56 to 60 s each on 8 vCPUs (AMD EPYC).", "r²SCAN+rVV10 single point of a molecule in the DFT code, with a search for lower electronic states, 2 runs (4 atoms): 35 to 38 s each on 8 vCPUs (AMD EPYC).", "rev-vdW-DF2 single point of a molecule in the DFT code, with a search for lower electronic states (4 atoms): 43 s on 8 vCPUs (Intel Xeon).", "RPBE single point of a molecule in the DFT code, with a search for lower electronic states (4 atoms): 22 s on 8 vCPUs (Intel Xeon).", "rev-vdW-DF2 single point, with a search for lower electronic states, 2 runs (73 atoms): 148 to 296 s each on 16 vCPUs (AMD EPYC, Intel Xeon).", "RPBE single point, with a search for lower electronic states, 2 runs (73 atoms): 141 to 562 s each on 16 vCPUs (AMD EPYC, Intel Xeon).", "rev-vdW-DF2 single points on 4 structures in the DFT code, with a search for lower electronic states (73 atoms): 2,078 s on 16 vCPUs (Intel Xeon).", "RPBE single points on 4 structures in the DFT code, with a search for lower electronic states (73 atoms): 613 s on 16 vCPUs (AMD EPYC).", "r²SCAN+rVV10 force constants by finite differences in the DFT code, 5 runs (69 to 73 atoms): 1,625 to 5,067 s each on 16 vCPUs (AMD EPYC, Intel Xeon).", "r²SCAN+rVV10 force constants by finite differences in the DFT code (4 atoms): 253 s on 8 vCPUs (Intel Xeon)."]}